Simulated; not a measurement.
{"formula": "C", "crystal": "diamond", "space_group": "Fd-3m", "property": "how much a point defect lowers the lattice thermal conductivity", "of": {"defect": "N between the atoms", "charge": 0, "unpaired_electrons": 1, "masses_amu": {"N": 14.0}, "1e20_per_cm3_as_percent_of_the_atoms": 0.056}, "series": ["Defects between the atoms in diamond, at a charge of 0, as scatterers of heat", "N between the atoms in diamond, at each charge, as a scatterer of heat", "N between the atoms in different crystals, at a charge of 0, as a scatterer of heat"], "method": {"programs": "VASP 6.6.1 for the forces, phono3py 4.13 for three-phonon scattering and the Boltzmann equation, FourPhonon 1.3 for four-phonon scattering, and our own scripts for the sum over the three lowest branches, isotope scattering (by Tamura's formula), relaxations, force constants and T-matrix", "steps": ["The defect's spin and starting structure were taken from a separate search of ours in VASP, among several structures. By that search's energies in r²SCAN, set against HSE06's band edges, this is its stable charge for Fermi levels from 0.76 to 4.04 eV above the valence-band top, in a gap of 5.3 eV.", "It was relaxed in r²SCAN in supercells of 64 and 216 sites, and from r²SCAN's structure in HSE06 and in PBEsol in 64, each at that method's own lattice constants, with its spin held. Since one k-point can distort a defect in the small supercell, r²SCAN relaxed it there with 4 symmetric ones, and the force that one alone then leaves was taken out of the other two methods' relaxations. Its distances and stretching constants are given for the large supercell in r²SCAN, and for the small one in the other two. ", "In each of those, force constants were calculated for the guest and its first neighbours, and for any far-moved or spin-bearing atoms and their neighbours, by moves of ±0.02 Å, with symmetry used for equivalent atoms. In r²SCAN's small supercell that was done for the nearest 16 atoms, out to about the second neighbours, and every method takes the outer ones' part from there. HSE06 and PBEsol take the change from the small supercell to the large one from r²SCAN. Further out, to about 7 Å, the change in the force constants comes from the defect's strain and the pure crystal's third-order constants.", "Each phonon's rate of scattering is the T-matrix's, which holds to all orders for one defect in an endless crystal (after Mingo and others, 2010). It's averaged over the defect's orientations, multiplied by the concentration, and added to the phonon's other rates. A rate that is given for a frequency is a weighted mean over the phonons within about 12% of it, each scaled to it as the fourth power (or within about 20% and as the square, for the pure crystal's). So near a sharp resonance it can be far from the rate at that very frequency. Mass and bonds interfere, so their separate parts don't add up to the whole. A resonance here is a frequency at which one scattering channel's phase shift rises through an odd multiple of π/2, where that channel scatters as strongly as it can. It may be sharp or very broad, and is counted only if the shift goes on by at least 0.1π before it falls back. The shifts are found with the crystal's spectrum smoothed over about 0.2% of its highest frequency, so a resonance that needs a sharper feature of that spectrum, such as a flat band's edge, isn't counted. In 200 tests on coarser grids of frequencies and wavevectors, 96% gave the same result within 3%. In the others the lowest resonance moved by up to 60%, or was found on only one grid.", "The pure crystal was relaxed in each method, at 0 K and with no thermal expansion. HSE06's was relaxed in r²SCAN with the hybrid's change in the forces and stress added, as found in a supercell of 64 atoms.", "Its harmonic force constants come from moving each atom by ±0.02 Å, in r²SCAN in a supercell of 216 atoms. HSE06's and PBEsol's are those, plus the method's own difference from r²SCAN in 64 atoms. Each supercell has one k-point, away from Γ, and a cutoff of 420 eV.", "Its third- and fourth-order constants were fitted to the forces in small, randomly shaken supercells, in r²SCAN and in PBEsol. HSE06 has no fit of its own. It takes r²SCAN's, with the third order multiplied by 1.06, the ratio of the two methods' cubic forces in one shaken supercell.", "The conductivity is the lattice's alone, with three-phonon, four-phonon and natural isotope scattering, and is a mean over directions unless one is named. Relaxation times were summed over a mesh of 29,791 wavevectors, except in the three lowest branches, which our own script summed over 6,000 distinct ones that crowd towards Γ. There the three- and four-phonon rates are interpolated, with the three-phonon ones near Γ calculated on meshes two and four times as fine. For longer waves than were calculated, both are taken to fall as the square of the frequency. What the full solution of the Boltzmann equation adds to the relaxation times' result was taken from a mesh of 9,261 wavevectors, and the tunnelling between branches was added."], "known_error": "This method missed our pass mark against measurements at 300 K. For 11 impurities that give few free carriers, r²SCAN's added thermal resistivity is typically off by a factor of 1.6, either way, where the mark was 1.5. The worst three are off by 2.5 to 3, and the conductivity itself typically by 22%. Of 21 pairs of their samples that differ clearly, 15 are in the right order. A twelfth impurity gave no result. No interstitial is in that check. The change in the force constants is cut off beyond the nearest atoms, in every method alike. Against r²SCAN's own forces for a frozen sound wave, on ten dopants, that put the bonds' part of the scattering off by about 10% in the middle of the acoustic band, and by a typical factor of 1.5 (2.7 at worst) at the lowest frequencies tested, either way. Against published calculations of 12 defects, r²SCAN's added resistivity is within 40% for nine. For three shallow dopants it's about two to four times smaller than theirs, which we haven't explained."}, "results": {"r²SCAN": {"mean_conductivity_at_300_K_W_per_m_K": {"pure": 2250, "1e17 per cm³": 2240, "1e18 per cm³": 2150, "1e19 per cm³": 1640, "1e20 per cm³": 770, "1e21 per cm³": 315}, "defects_per_cm3_that_lower_it_by": {"a tenth": 2.5e+18, "half": 3.6e+19}, "with_1e20_defects_per_cm3": {"fall_at_300_K_percent": 66, "added_thermal_resistivity_at_300_K_m_K_per_kW": 0.86, "conductivity_at_300_K_with_part_of_the_scattering_W_per_m_K": {"the change of the bonds alone, as if the guest had no mass": 913}, "other_conductivities_W_per_m_K": {"at 200 K": {"pure": 4770, "with_defects": 1620}, "at 400 K": {"pure": 1540, "with_defects": 591}, "at 600 K": {"pure": 964, "with_defects": 469}, "with boundaries that limit free paths to 20 nm, at 300 K": {"pure": 77.9, "with_defects": 63.7}, "with boundaries that limit free paths to 100 nm, at 300 K": {"pure": 314, "with_defects": 178}, "with boundaries that limit free paths to 1000 nm, at 300 K": {"pure": 1220, "with_defects": 394}}, "below_which_half_of_the_heat_is_carried_by_relaxation_times_at_300_K": {"frequency_THz": {"pure": 14}, "free_path_nm": {"pure": 500}}, "mean_scattering_rates_of_phonons_at_300_K_per_ns": {"4 THz": {"by_the_defects": 0.23, "by_their_bonds_alone": 0.16, "in_the_pure_crystal": 4.3}, "6 THz": {"by_the_defects": 1.4, "by_their_bonds_alone": 0.9, "in_the_pure_crystal": 8.7}, "8 THz": {"by_the_defects": 6.1, "in_the_pure_crystal": 13}, "12 THz": {"by_the_defects": 82, "by_their_bonds_alone": 28, "in_the_pure_crystal": 19}, "16 THz": {"by_the_defects": 140, "in_the_pure_crystal": 21}, "24 THz": {"by_the_defects": 93, "by_their_bonds_alone": 84, "in_the_pure_crystal": 40}}}, "lowest_resonance": {"frequency_THz": 11}, "the_guest's_neighbours": [{"to": "1 C", "distance_Å": 1.27, "stretching_constant_eV_per_Å2": 65.3}, {"to": "2 C", "distance_Å": 1.38, "stretching_constant_eV_per_Å2": 29.6}], "principal_stiffnesses_against_moving_that_atom_alone_eV_per_Å2": {"N": [11.4, 69.8, 108]}}, "HSE06": {"mean_conductivity_at_300_K_W_per_m_K": {"pure": 2510, "1e17 per cm³": 2500, "1e18 per cm³": 2400, "1e19 per cm³": 1830, "1e20 per cm³": 867, "1e21 per cm³": 352}, "defects_per_cm3_that_lower_it_by": {"a tenth": 2.5e+18, "half": 3.6e+19}, "with_1e20_defects_per_cm3": {"fall_at_300_K_percent": 66, "added_thermal_resistivity_at_300_K_m_K_per_kW": 0.76, "conductivity_at_300_K_with_part_of_the_scattering_W_per_m_K": {"the change of the bonds alone, as if the guest had no mass": 1020}, "other_conductivities_W_per_m_K": {"at 200 K": {"pure": 5440, "with_defects": 1810}, "at 400 K": {"pure": 1700, "with_defects": 660}, "at 600 K": {"pure": 1060, "with_defects": 524}, "with boundaries that limit free paths to 20 nm, at 300 K": {"pure": 79.3, "with_defects": 65.4}, "with boundaries that limit free paths to 100 nm, at 300 K": {"pure": 323, "with_defects": 185}, "with boundaries that limit free paths to 1000 nm, at 300 K": {"pure": 1300, "with_defects": 417}}, "below_which_half_of_the_heat_is_carried_by_relaxation_times_at_300_K": {"frequency_THz": {"pure": 14}, "free_path_nm": {"pure": 580}}, "mean_scattering_rates_of_phonons_at_300_K_per_ns": {"6 THz": {"in_the_pure_crystal": 6.9}, "8 THz": {"in_the_pure_crystal": 11}, "12 THz": {"in_the_pure_crystal": 17}, "16 THz": {"in_the_pure_crystal": 19}, "24 THz": {"in_the_pure_crystal": 38}}}, "lowest_resonance": {"frequency_THz": 11}, "the_guest's_neighbours": [{"to": "1 C", "distance_Å": 1.26, "stretching_constant_eV_per_Å2": 69.5}, {"to": "2 C", "distance_Å": 1.38, "stretching_constant_eV_per_Å2": 32.7}], "principal_stiffnesses_against_moving_that_atom_alone_eV_per_Å2": {"N": [11.2, 74.3, 111]}}, "PBEsol": {"mean_conductivity_at_300_K_W_per_m_K": {"pure": 2220, "1e17 per cm³": 2210, "1e18 per cm³": 2130, "1e19 per cm³": 1630, "1e20 per cm³": 761, "1e21 per cm³": 300}, "defects_per_cm3_that_lower_it_by": {"a tenth": 2.6e+18, "half": 3.7e+19}, "with_1e20_defects_per_cm3": {"fall_at_300_K_percent": 66, "added_thermal_resistivity_at_300_K_m_K_per_kW": 0.86, "conductivity_at_300_K_with_part_of_the_scattering_W_per_m_K": {"the change of the bonds alone, as if the guest had no mass": 885}, "other_conductivities_W_per_m_K": {"at 200 K": {"pure": 4770, "with_defects": 1570}, "at 400 K": {"pure": 1510, "with_defects": 590}, "at 600 K": {"pure": 934, "with_defects": 469}, "with boundaries that limit free paths to 20 nm, at 300 K": {"pure": 79.5, "with_defects": 65.2}, "with boundaries that limit free paths to 100 nm, at 300 K": {"pure": 319, "with_defects": 181}, "with boundaries that limit free paths to 1000 nm, at 300 K": {"pure": 1210, "with_defects": 393}}, "below_which_half_of_the_heat_is_carried_by_relaxation_times_at_300_K": {"frequency_THz": {"pure": 14}, "free_path_nm": {"pure": 490}}, "mean_scattering_rates_of_phonons_at_300_K_per_ns": {"4 THz": {"in_the_pure_crystal": 4.1}, "6 THz": {"in_the_pure_crystal": 8.2}, "8 THz": {"in_the_pure_crystal": 13}, "12 THz": {"in_the_pure_crystal": 19}, "16 THz": {"in_the_pure_crystal": 22}, "24 THz": {"in_the_pure_crystal": 42}}}, "lowest_resonance": {"frequency_THz": 10}, "the_guest's_neighbours": [{"to": "1 C", "distance_Å": 1.27, "stretching_constant_eV_per_Å2": 65.0}, {"to": "2 C", "distance_Å": 1.38, "stretching_constant_eV_per_Å2": 30.4}], "principal_stiffnesses_against_moving_that_atom_alone_eV_per_Å2": {"N": [10.4, 69.5, 103]}}}, "structure": {"host": {"cell_in_Å": {"r²SCAN": {"a": 3.561}, "HSE06": {"a": 3.543}, "PBEsol": {"a": 3.555}}, "sites_in_r²SCAN": [["C", "8a", 0.125, 0.125, 0.125]], "origin_choice": 2, "starting_structure": "a measured one from the Crystallography Open Database"}, "the_guest's_place_in_r²SCAN_as_fractions_of_the_cell": [0.941, 0.125, 0.125], "nearby_atoms_in_r²SCAN_in_Å_from_the_guest_with_x_along_a_and_y_in_the_plane_of_a_and_b": [["N", 0.0, 0.0, 0.0], ["C", 1.27, 0.0, 0.0], ["C", -0.47, 0.92, 0.92], ["C", -0.47, -0.92, -0.92], ["C", -1.23, -1.83, -0.01], ["C", -1.23, -0.01, -1.83], ["C", -1.23, 0.01, 1.83], ["C", 1.77, -0.94, 0.94], ["C", -1.23, 1.83, 0.01], ["C", 1.77, 0.94, -0.94], ["C", -2.08, -0.9, 0.91], ["C", -2.08, 0.91, -0.9], ["C", 0.64, 1.74, 1.74], ["C", 0.64, -1.74, -1.74], ["C", 0.68, 1.75, -1.75], ["C", 0.68, -1.75, 1.75]]}, "notes": {"on all the methods": ["These values are for this defect alone, spread at random, with no clusters or precipitates. The higher concentrations may be far more than the crystal can dissolve.", "Scattering by the defect's spin, or by its hopping between equivalent distortions, is left out.", "Spin–orbit coupling is left out.", "In r²SCAN, the added resistivity at 1e20 per cm³ changes by 0.72% without the finest mesh of wavevectors, by relaxation times, and by 1.4% if the second neighbours' own force constants come from the strain alone.", "In the small supercell, one k-point leaves a force of up to 0.29 eV/Å in r²SCAN on the structure that was relaxed with several. So the defect feels its periodic images strongly there, and the other methods' differences from r²SCAN are less sure.", "The pure crystal's own force constants and scattering rates were calculated once beforehand, in 65 core-hours, which the runs below leave out."]}, "run_times": ["r²SCAN relaxation in VASP, 2 runs (65 to 217 atoms): 341 to 481 s each on 32 vCPUs (AMD EPYC, Intel Xeon).", "r²SCAN relaxation in VASP (65 atoms): 67 s on 16 vCPUs (AMD EPYC).", "r²SCAN force constants in VASP (65 atoms): 1,113 s on 16 vCPUs (AMD EPYC).", "the change in the force constants, and the supercell's stability, 4 runs: 1 to 2 s each on 4 vCPUs (AMD EPYC, Intel Xeon).", "r²SCAN force constants in VASP, 4 runs (217 atoms): 924 to 1,043 s each on 32 vCPUs (AMD EPYC, Intel Xeon).", "the T-matrix, and the Boltzmann equation in phono3py, 3 runs: 256 to 314 s each on 16 vCPUs (AMD EPYC, Intel Xeon).", "the scattering's phase shifts, for any resonances, 3 runs: 96 to 100 s each on 16 vCPUs (AMD EPYC).", "HSE06 relaxation in VASP (65 atoms): 154 s on 16 vCPUs (Intel Xeon).", "HSE06 single point, with the orbitals' phases, in VASP (65 atoms): 181 s on 16 vCPUs (Intel Xeon).", "HSE06 force constants in VASP (65 atoms): 1,451 s on 16 vCPUs (AMD EPYC).", "PBEsol relaxation in VASP (65 atoms): 55 s on 16 vCPUs (Intel Xeon).", "PBEsol force constants in VASP (65 atoms): 325 s on 16 vCPUs (AMD EPYC)."]}